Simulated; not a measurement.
{"material": "amorphous Al₀.₉Er₀.₁O₁.₅ on InAlAs₂", "family": "amorphous insulators on silicon, germanium and other cubic channels", "design": {"channel": "InAlAs2", "host": "Al", "guest": "Er", "share": 0.1, "nitrogen": 0}, "what": "one cell of amorphous Al₀.₉Er₀.₁O₁.₅", "formula": "Al43Er5O72", "method": "Quenched from the melt with the learned potential PET-MAD, which also gave the vibrations, and relaxed with its cell in r²SCAN (our DFT code). The gap with vibrations is from one snapshot, so its difference from the gap at rest is noisy. A gap is at Γ. It passes over one filled level for every 20 anions, and up to as many empty ones that are spread over fewer than ten atoms. Our DFT code is version 0.2.0, and VASP is version 6.6.1, in our patched build r10. PET-MAD gives forces in two ways, as the gradient of its energy and by a quicker direct prediction, which needn't agree with it. This cell was quenched with the gradient, and the glasses in the method's own check against measurements with the direct forces. The optical permittivity is from r²SCAN in VASP.", "check_against_measurements": {"summary": "This method failed its check, against internal photoemission from one group on 12 channels and photoemission from seven groups on silicon. Between channels, a change in the insulator's conduction edge over the channel's valence edge was 0.68 eV off (root mean square), where 0.5 was allowed and predicting no change gives 0.70. A change of insulator was 0.69 eV off for electrons, against 0.64, and 0.87 for holes, against 0.92. Without silica, both were about twice as far off as predicting no change. Against internal photoemission, the conduction edges of insulators other than silica lay 0.5 eV too low on silicon, on average, and 0.5 eV too high on germanium. Barriers for holes were 0.7 eV too high on average, and Al₂O₃'s and HfO₂'s on silicon 0.9 to 2.3 eV too high. Nine of the alloy channels weren't compared, SiGe among them. The channel's gap, which the barrier for electrons subtracts, is unchecked, as are the density, the permittivity and the bonds.", "properties": {}}, "known_limit": "Where our DFT code holds a lanthanide's 4f shell in the core, it uses pslibrary's PAW files with an added f projector. That projector was set by agreement with VASP, so a repeat in VASP isn't wholly independent.", "caveats": ["The learned potential treated Er as Y. DFT has Er with its 4f shell in the core, so the edges leave out any 4f levels.", "By our own rule, a cell is partly crystallised if its cations' strongest Bragg peak is over half a perfect crystal's. Glassy ones have 0.15 to 0.4 of it, and some lie between.", "The hybrid's gaps of these glasses can miss those of real films by about 2 eV either way. Silica's is 9.9 eV against a measured 8.9 (Afanas'ev and Stesmans, 2000)."], "quench_ps": 13.8, "partly_crystallised": false, "density_g_cm3": 3.755, "optical_permittivity_zz": 2.834, "gap_ev": {"r2scan": 4.276, "hse06": 5.354, "dielectric_dependent_pbe0": 7.114, "dielectric_dependent_pbe0_with_vibrations": 6.958}, "cations": {"Al": {"anions_around": 4.442, "median_bond_angstrom": 1.797}, "Er": {"anions_around": 7.0, "median_bond_angstrom": 2.272}}, "largest_force_left_ev_angstrom": 0.026, "structure_from_learned_potential": {"lattice_angstrom": [[11.208, 0.0, 0.0], [0.0, 11.208, 0.0], [0.0, 0.0, 11.208]], "sites_fractional": [["O", 0.1555, 0.2245, 0.8813], ["O", 0.3409, 0.777, 0.1534], ["O", 0.906, 0.7628, 0.5579], ["O", 0.4901, 0.6429, 0.6788], ["O", 0.4079, 0.6308, 0.9582], ["Al", 0.8628, 0.1222, 0.6481], ["Al", 0.7831, 0.8698, 0.5906], ["O", 0.7672, 0.3922, 0.1541], ["O", 0.0891, 0.4418, 0.2105], ["Er", 0.4568, 0.8053, 0.5699], ["O", 0.5604, 0.9985, 0.338], ["O", 0.0703, 0.1267, 0.332], ["Al", 0.2656, 0.8975, 0.2517], ["O", 0.832, 0.5674, 0.3346], ["Al", 0.0621, 0.6303, 0.8804], ["O", 0.8851, 0.9998, 0.1994], ["Al", 0.5642, 0.0904, 0.0048], ["O", 0.9624, 0.2311, 0.1463], ["O", 0.5148, 0.2011, 0.4092], ["Al", 0.0356, 0.1288, 0.8538], ["Al", 0.4411, 0.0594, 0.4262], ["Er", 0.0618, 0.3489, 0.0119], ["Al", 0.4337, 0.3849, 0.6724], ["Al", 0.3976, 0.693, 0.2846], ["Al", 0.5093, 0.4593, 0.1949], ["O", 0.3982, 0.3699, 0.5167], ["O", 0.29, 0.5714, 0.3323], ["O", 0.7507, 0.8236, 0.4202], ["Al", 0.7581, 0.421, 0.3173], ["O", 0.8024, 0.0171, 0.5463], ["Er", 0.0724, 0.0468, 0.1294], ["O", 0.859, 0.4065, 0.6621], ["O", 0.1295, 0.6707, 0.0571], ["Al", 0.167, 0.0607, 0.4407], ["O", 0.085, 0.9397, 0.492], ["Al", 0.2461, 0.3251, 0.5174], ["Er", 0.8816, 0.0757, 0.3826], ["O", 0.286, 0.7891, 0.3729], ["O", 0.6096, 0.7692, 0.8542], ["O", 0.5053, 0.7615, 0.3822], ["Al", 0.2417, 0.4358, 0.269], ["Al", 0.7786, 0.2345, 0.8793], ["Al", 0.2717, 0.7144, 0.0056], ["Al", 0.3595, 0.9714, 0.0214], ["O", 0.1412, 0.6782, 0.5474], ["Al", 0.8735, 0.4896, 0.7995], ["O", 0.1861, 0.3338, 0.3745], ["O", 0.383, 0.241, 0.7283], ["O", 0.4327, 0.0115, 0.5732], ["O", 0.5089, 0.9437, 0.0542], ["Al", 0.9663, 0.9029, 0.8189], ["O", 0.7675, 0.3921, 0.8965], ["Al", 0.6227, 0.8509, 0.3362], ["Al", 0.8437, 0.72, 0.9907], ["Al", 0.3093, 0.2139, 0.8672], ["O", 0.3021, 0.0189, 0.3643], ["O", 0.371, 0.3828, 0.1981], ["O", 0.7697, 0.8661, 0.9891], ["O", 0.0323, 0.9939, 0.9402], ["O", 0.7302, 0.6186, 0.0204], ["Al", 0.2359, 0.8861, 0.7874], ["Al", 0.0529, 0.7371, 0.1762], ["O", 0.195, 0.4258, 0.6217], ["Al", 0.0664, 0.2781, 0.2705], ["O", 0.5921, 0.4129, 0.3191], ["O", 0.3993, 0.4774, 0.7923], ["O", 0.9807, 0.0576, 0.7299], ["O", 0.639, 0.8226, 0.632], ["O", 0.9988, 0.4889, 0.4893], ["O", 0.0578, 0.6531, 0.3118], ["Al", 0.0876, 0.5364, 0.6106], ["O", 0.9322, 0.206, 0.5314], ["O", 0.3886, 0.1237, 0.9711], ["O", 0.6123, 0.0371, 0.867], ["Al", 0.7125, 0.4648, 0.0217], ["Al", 0.8032, 0.2338, 0.1404], ["O", 0.5538, 0.4416, 0.0386], ["O", 0.7121, 0.1806, 0.0202], ["Al", 0.9846, 0.5091, 0.3291], ["O", 0.282, 0.8615, 0.9385], ["O", 0.2175, 0.6421, 0.8556], ["O", 0.4993, 0.612, 0.1957], ["O", 0.6732, 0.8279, 0.1949], ["O", 0.7382, 0.5712, 0.7591], ["Al", 0.3654, 0.6422, 0.7821], ["Al", 0.8085, 0.8813, 0.143], ["O", 0.7397, 0.3727, 0.4718], ["Al", 0.5874, 0.1476, 0.2777], ["Al", 0.0558, 0.8138, 0.5798], ["Al", 0.7178, 0.4713, 0.6215], ["Al", 0.1866, 0.6742, 0.3985], ["O", 0.238, 0.1649, 0.5429], ["O", 0.7024, 0.6062, 0.5426], ["O", 0.1905, 0.239, 0.1438], ["Al", 0.4261, 0.468, 0.9458], ["Al", 0.9, 0.3567, 0.5134], ["O", 0.2689, 0.039, 0.7723], ["O", 0.3291, 0.7879, 0.7135], ["Al", 0.3511, 0.2418, 0.1086], ["O", 0.8185, 0.8937, 0.7543], ["O", 0.1112, 0.8738, 0.221], ["O", 0.9336, 0.231, 0.9141], ["O", 0.9696, 0.5088, 0.9389], ["O", 0.2698, 0.0109, 0.1388], ["Al", 0.6373, 0.6852, 0.7188], ["Al", 0.5576, 0.3468, 0.4666], ["O", 0.3395, 0.3386, 0.9729], ["O", 0.5831, 0.3878, 0.6255], ["O", 0.9232, 0.3526, 0.3394], ["Al", 0.8062, 0.6767, 0.4531], ["O", 0.7598, 0.1876, 0.7375], ["O", 0.0082, 0.5723, 0.7379], ["Al", 0.3381, 0.1065, 0.6534], ["Al", 0.6902, 0.9067, 0.8501], ["Er", 0.5644, 0.7469, 0.0476], ["O", 0.9051, 0.7546, 0.1339], ["O", 0.7384, 0.1813, 0.2755], ["O", 0.9588, 0.7519, 0.8918], ["O", 0.5038, 0.1788, 0.1487], ["O", 0.0914, 0.8502, 0.7309]]}, "structure_after_r2scan": {"lattice_angstrom": [[11.083, -0.074, -0.064], [-0.074, 11.059, -0.09], [-0.064, -0.09, 11.362]], "sites_fractional": [["O", 0.1553, 0.2266, 0.8842], ["O", 0.3411, 0.7815, 0.1534], ["O", 0.9056, 0.7642, 0.5597], ["O", 0.4856, 0.6382, 0.6701], ["O", 0.4102, 0.6327, 0.962], ["Al", 0.866, 0.1249, 0.6468], ["Al", 0.7813, 0.8707, 0.5931], ["O", 0.7662, 0.391, 0.1557], ["O", 0.0874, 0.4425, 0.2119], ["Er", 0.4541, 0.8031, 0.5696], ["O", 0.5567, 0.9959, 0.3373], ["O", 0.0663, 0.1262, 0.3297], ["Al", 0.2656, 0.9028, 0.2498], ["O", 0.8305, 0.5686, 0.3362], ["Al", 0.0644, 0.628, 0.8798], ["O", 0.8846, 0.9996, 0.1996], ["Al", 0.5648, 0.0896, 0.0039], ["O", 0.9613, 0.2303, 0.1446], ["O", 0.5158, 0.2013, 0.41], ["Al", 0.0343, 0.1292, 0.8554], ["Al", 0.4401, 0.059, 0.4273], ["Er", 0.0617, 0.3462, 0.0146], ["Al", 0.4367, 0.3882, 0.6735], ["Al", 0.3977, 0.6956, 0.2828], ["Al", 0.5102, 0.4601, 0.1951], ["O", 0.3989, 0.3741, 0.518], ["O", 0.2906, 0.5741, 0.3336], ["O", 0.7514, 0.8251, 0.4203], ["Al", 0.7574, 0.4192, 0.3176], ["O", 0.8036, 0.0171, 0.5465], ["Er", 0.0703, 0.0482, 0.1286], ["O", 0.8626, 0.4031, 0.6602], ["O", 0.1314, 0.6663, 0.0564], ["Al", 0.1643, 0.0651, 0.4386], ["O", 0.0818, 0.9434, 0.4912], ["Al", 0.245, 0.3299, 0.5169], ["Er", 0.8817, 0.0697, 0.3835], ["O", 0.2864, 0.7955, 0.3694], ["O", 0.6057, 0.7633, 0.8509], ["O", 0.506, 0.7572, 0.3864], ["Al", 0.2419, 0.4359, 0.2692], ["Al", 0.776, 0.2291, 0.8799], ["Al", 0.2732, 0.7149, 0.0057], ["Al", 0.3611, 0.9703, 0.0266], ["O", 0.1437, 0.6838, 0.5463], ["Al", 0.8739, 0.4852, 0.799], ["O", 0.1857, 0.3351, 0.3743], ["O", 0.3843, 0.2436, 0.7296], ["O", 0.4271, 0.0094, 0.5709], ["O", 0.5127, 0.9413, 0.053], ["Al", 0.9672, 0.901, 0.8186], ["O", 0.7635, 0.389, 0.8958], ["Al", 0.6219, 0.848, 0.3362], ["Al", 0.8444, 0.718, 0.9875], ["Al", 0.3099, 0.2083, 0.8657], ["O", 0.2987, 0.0259, 0.3621], ["O", 0.37, 0.3825, 0.1983], ["O", 0.7652, 0.8622, 0.9902], ["O", 0.0311, 0.9945, 0.9407], ["O", 0.729, 0.6162, 0.0179], ["Al", 0.239, 0.8887, 0.7903], ["Al", 0.0543, 0.7351, 0.1738], ["O", 0.1964, 0.4313, 0.6218], ["Al", 0.0634, 0.2783, 0.2692], ["O", 0.5909, 0.4145, 0.32], ["O", 0.4065, 0.4788, 0.7967], ["O", 0.982, 0.0578, 0.73], ["O", 0.6349, 0.8232, 0.6318], ["O", 0.9995, 0.4918, 0.4887], ["O", 0.0579, 0.6566, 0.3107], ["Al", 0.088, 0.5416, 0.6113], ["O", 0.9352, 0.2046, 0.5283], ["O", 0.3914, 0.1215, 0.9708], ["O", 0.6132, 0.0369, 0.867], ["Al", 0.7125, 0.4604, 0.0226], ["Al", 0.8018, 0.2306, 0.1434], ["O", 0.5532, 0.439, 0.0416], ["O", 0.7114, 0.1787, 0.0216], ["Al", 0.9841, 0.5108, 0.33], ["O", 0.2793, 0.8636, 0.9404], ["O", 0.2203, 0.6429, 0.8551], ["O", 0.499, 0.6147, 0.1933], ["O", 0.672, 0.8242, 0.1964], ["O", 0.7394, 0.569, 0.7574], ["Al", 0.3692, 0.6439, 0.783], ["Al", 0.8072, 0.8781, 0.1429], ["O", 0.7403, 0.3734, 0.4707], ["Al", 0.5851, 0.1463, 0.2786], ["Al", 0.0561, 0.8186, 0.5801], ["Al", 0.7216, 0.4697, 0.6205], ["Al", 0.1874, 0.6791, 0.3988], ["O", 0.2356, 0.1686, 0.5438], ["O", 0.7032, 0.6068, 0.5457], ["O", 0.1871, 0.2379, 0.1432], ["Al", 0.426, 0.4677, 0.9484], ["Al", 0.9019, 0.3562, 0.511], ["O", 0.2706, 0.0445, 0.7733], ["O", 0.3356, 0.7921, 0.7185], ["Al", 0.3496, 0.2391, 0.1082], ["O", 0.817, 0.89, 0.7563], ["O", 0.1103, 0.8768, 0.2161], ["O", 0.9322, 0.23, 0.9173], ["O", 0.9723, 0.5038, 0.9355], ["O", 0.2716, 0.0174, 0.1395], ["Al", 0.636, 0.6814, 0.7135], ["Al", 0.5576, 0.3497, 0.4672], ["O", 0.3392, 0.337, 0.9744], ["O", 0.5862, 0.3848, 0.6252], ["O", 0.9219, 0.3519, 0.339], ["Al", 0.8049, 0.6775, 0.4541], ["O", 0.762, 0.1847, 0.7376], ["O", 0.0087, 0.5735, 0.7376], ["Al", 0.337, 0.1088, 0.6522], ["Al", 0.6873, 0.9033, 0.8495], ["Er", 0.5683, 0.7448, 0.0454], ["O", 0.9053, 0.7518, 0.1302], ["O", 0.7391, 0.1784, 0.2774], ["O", 0.9608, 0.7511, 0.8923], ["O", 0.5034, 0.1788, 0.1504], ["O", 0.0933, 0.8514, 0.7305]]}, "run_times": ["r²SCAN and HSE06 on the channel's crystal in our DFT code (8 atoms): 322 s on 16 vCPUs (Intel Xeon).", "melt and quench of the insulator on the channel with PET-MAD, 10 runs (265 atoms): 806 to 1,830 s each on 16 vCPUs (AMD EPYC, Intel Xeon).", "r²SCAN relaxation of the stack in our DFT code, 10 runs (265 atoms): 168 to 644 s each on 16 vCPUs (AMD EPYC, Intel Xeon).", "melt, quench and vibrations of the glass with PET-MAD, on its energy's gradient, 6 runs (120 atoms): 4,378 to 6,152 s each on 4 vCPUs (AMD EPYC).", "r²SCAN relaxation of the glass in our DFT code, 6 runs (120 atoms): 99 to 386 s each on 16 vCPUs (AMD EPYC, Intel Xeon).", "levels of the glass in our DFT code, once with HSE06 and twice with dielectric-dependent PBE0, 6 runs (120 atoms): 188 to 374 s each on 16 vCPUs (AMD EPYC, Intel Xeon)."]}